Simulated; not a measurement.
{"formula": "MgCdZn2Se4", "space_group": "I-42m", "property": "point defect", "of": {"defect": "Mg vacancy"}, "method": {"name": "HSE06 supercell at one k-point, with the atoms held where r²SCAN+rVV10 left them after a search in PBEsol, and corrected for its size", "program": "VASP 6.6.1, with our DFT code for the band gap and the permittivities, and pydefect 0.10.1 for the correction", "known_error": "This sort of defect wasn't checked systematically, but donors' levels deeper than 0.1 eV were 0.3 eV from measured ones on average, and anion vacancies' 0.5 eV; it binds localised holes less deeply than our study in r²SCAN, by up to 2 eV in the widest gaps."}, "notes": ["Charges from +4 to −2 were calculated, in a supercell of 48 atoms whose images lie 10.9 Å apart. There, at one mean-value k-point, away from Γ, VASP relaxed 35 defect structures with PBEsol, and then, with r²SCAN+rVV10, the best at each charge that the defect held. A relaxation stops, often at its first step in the second functional, once it is predicted to gain under 4 meV more in the first or 8 meV in the second, and that gain is counted. One that runs out of steps may have up to 50 meV left. The size correction (after Kumagai and Oba) uses a static permittivity of 8.7 to 8.8 by axis.", "At a charge of 0 or above, the vacancy's holes can bond the anions around it in many ways. So further starting structures brought those anions together, or moved one towards the empty site. The most promising new structures, if any, were also relaxed in r²SCAN+rVV10, and count where it finds them clearly lower. A still lower one isn't ruled out.", "The remaining notes are on the crystal's structure and ground state.", "The gap in r²SCAN+rVV10 is typically 20 to 30% too narrow, by our tests."], "caution": "Some of these results are doubtful; see the notes after them.", "structure": {"cell": {"a": 5.795, "c": 11.774}, "sites": [["Mg", "2a", 0, 0, 0], ["Cd", "2b", 0, 0, 0.5], ["Zn", "4d", 0, 0.5, 0.25], ["Se", "8i", 0.2438, 0.2438, 0.1343]], "relaxed_in": "r²SCAN+rVV10", "starting_structure": "a calculated one from the Alexandria database"}, "values": {"host_band_gap_eV": 2.43, "stable_charges": [2, 0, -1, -2], "further_charges_may_be_stable": true, "transition_levels": [{"charges": "+2/0", "above_valence_band_eV": 0.55, "below_conduction_band_eV": 1.88}, {"charges": "0/-1", "above_valence_band_eV": 0.99, "below_conduction_band_eV": 1.44}, {"charges": "-1/-2", "above_valence_band_eV": 1.01, "below_conduction_band_eV": 1.43}]}, "ground_state": {"method": "r²SCAN+rVV10", "program": "our DFT code", "energy_above_hull_meV_per_atom": 22, "magnetic_order": "none"}, "notes_on_the_results": {"notes": ["VASP then ran HSE06 on five of the defect's structures and on the perfect cell, with the atoms held. Those are the states that were stable in r²SCAN or might become so, and the hybrid hasn't tested any other charge. The valence-band top is the perfect cell's highest level, moved by r²SCAN's step from its k-point to the true top, and the gap of 2.4 eV is HSE06's by our DFT code.", "As the Fermi level rises through the gap, the defect's charge goes from +2 to 0, then −1, then −2. (+2/0) lies 0.55 eV above the valence-band top and 1.88 eV below the conduction-band bottom. It takes more than one electron at once, and there the charge +1 lies at most 0.55 eV higher (which is what a free hole adds to the charge of 0), so the size of any negative U isn't known. (0/−1) lies 0.99 eV above the valence-band top and 1.44 eV below the conduction-band bottom. (−1/−2) lies 1.01 eV above the valence-band top and 1.43 eV below the conduction-band bottom.", "Counting from the valence-band top, the study from r²SCAN+rVV10's energies, in the same gap, has (+2/0) at 0.46 eV; (0/−1) unsettled at 0.47 eV; (−1/−2) at 1.21 eV. That study's energy at a charge of −1 isn't plain r²SCAN's, whose self-interaction tends to spread a carrier. The trapped hole's energy is taken from its orbital, as calculated in the same structure without that carrier.", "At a charge of −2, its 4 nearest Se (at first 2.55 Å away) move about 0.2 Å inwards. At a charge of −1, with one unpaired electron and 65% of the atoms' spin on two Se, its 4 nearest Se (at first 2.55 Å away) move about 0.15 Å inwards. At a charge of 0, its 4 nearest Se (at first 2.55 Å away) move by 0.1 to 0.5 Å inwards, and two Se have formed a bond of 2.45 Å. At a charge of +2, one Se atom nearby moves 3.1 Å, into the empty site, and then has 3 Se at 2.50 to 2.76 Å.", "With self-interaction taken out, the study in r²SCAN traps a hole 1.21 eV from the valence-band top, at a charge of −1. Methods can differ by half an eV or more on such a carrier, even on one structure.", "At a charge of +2 it has in effect become Se on Mg's site beside a vacancy of Se. No barrier to that change was calculated, so a plain vacancy may persist, with other levels. Only the nearest neighbours are listed, so longer bonds may be left out.", "The charge −1 is stable by only 0.01 eV, which is within this method's error, so it may not be stable at all. HSE06 often makes so wide a gap too narrow, by a few tenths of an eV or, in the widest, by over 2 eV, so levels may lie further from one edge or both than is given, and one just inside the true gap may be missed."]}, "run_times": {"this_property": ["Our DFT code, r²SCAN single point, 2 runs (8 atoms): 9 s (75 k-points) and 13 s (200 k-points) on 4 vCPUs (AMD EPYC).", "Our DFT code, r²SCAN single point with band energies, 2 runs (8 atoms, 75 k-points): 9 s (bands at 3 k-points) and 21 s (bands at 49 k-points) on 4 vCPUs (AMD EPYC).", "Our DFT code, HSE06 single point with band energies (8 atoms, 75 k-points, bands at 1 k-point): 51 s on 16 vCPUs (AMD EPYC).", "Our DFT code, r²SCAN single point with band energies (8 atoms, 5×5×5 k-mesh, bands at 4 k-points): 11 s on 4 vCPUs (AMD EPYC).", "Our DFT code, r²SCAN DFPT Γ-point phonons, permittivity and Born charges with their ground state (8 atoms, 75 k-points, 6×6×6 k-mesh for the density and further k-points of its own for the field's response): 40 s on 16 vCPUs (AMD EPYC).", "pydefect, finite-size charge corrections, 45 runs: 2 to 5 s each on 4 vCPUs (AMD EPYC), summing to 1.8 min.", "Its runs, timed or not, include those on the perfect crystal, and the semilocal search for the defect's structures."]}}